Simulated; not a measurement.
{"formula": "La2CuO4", "space_group": "I4/mmm", "property": "phonon spectrum", "method": {"name": "harmonic phonons by finite displacements in r²SCAN", "program": "Our DFT code for the forces and phonopy 4.13 for the interpolation, with our own scripts for the force constants and sums", "known_error": "In our tests of r²SCAN, 11 of 136 crystals with a measured structure had an imaginary mode, and in 7 crystals whose lowest mode was at 20i to 73i cm⁻¹, VASP's lay within 9 cm⁻¹ of it."}, "notes": ["The force constants are from frozen waves at 8 distinct wavevectors, on a superlattice that is at least 10 Å across.", "Its magnetic state has less symmetry than its space group, as has any distortion that comes with it, which can split modes, and where it makes two kinds of one named point, the softer is listed.", "The LO–TO splitting is from Born charges and ε∞ found by perturbation theory in our DFT code with PBEsol+U, on the crystal as relaxed in PBEsol+U, with a U of 7 eV on Cu, so the longitudinal modes and the highest frequency are less sure than the rest.", "The optical frequencies at Γ are without the shift of the longitudinal modes.", "The zone's boundary is listed only where a wave doubles the cell.", "The dispersion's lines are in the reciprocal axes of the conventional cell, and run from Γ up to the wave that doubles the primitive cell. A point with * is interpolated, which is least sure for the lowest branches, and can make a real mode imaginary. At ζ = 0 the longitudinal modes have their shift for that direction. The moments make some equivalent directions unlike. Each line is only one of those, and its indices don't say which.", "A negative frequency is an imaginary one.", "Wavevectors q are in the reciprocal axes of the conventional cell.", "The remaining notes are on the crystal's structure and ground state.", "A measured crystal that otherwise matches it is reported with a distortion to a lower symmetry, which the calculated one lacks.", "r²SCAN can choose the wrong magnetic order, or give one to a crystal that really has none."], "caution": "Some of these results are doubtful; see the notes after them.", "structure": {"cell": {"a": 3.783, "c": 13.182}, "sites": [["La", "4e", 0, 0, 0.3613], ["Cu", "2a", 0, 0, 0], ["O", "4c", 0, 0.5, 0], ["O", "4e", 0, 0, 0.1847]], "relaxed_in": "r²SCAN", "starting_structure": "a calculated one from the Materials Project"}, "values": {"has_imaginary_modes": true, "most_imaginary_frequency_cm-1": -97, "most_imaginary_at": "q = (1/2, 1/2, 0)", "highest_frequency_cm-1": 720, "optical_frequencies_at_gamma_cm-1": [70, 70, 74, 74, 142, 158, 158, 214, 220, 220, 221, 229, 347, 347, 416, 483, 691, 691], "highest_longitudinal_frequency_at_gamma_cm-1": 720, "frequencies_at_zone_boundary_cm-1": {"q = (1/2, 1/2, 0)": [-97, -36, 93, 99, 103, 121, 140, 150, 153, 165, 198, 234, 296, 304, 336, 339, 359, 395, 479, 520, 677], "q = (0, 0, 1)": [40, 40, 73, 73, 92, 92, 124, 140, 140, 143, 178, 211, 222, 222, 347, 347, 394, 452, 575, 691, 691], "q = (1/2, 0, 1/2)": [67, 69, 80, 96, 122, 139, 173, 179, 192, 202, 216, 222, 286, 308, 316, 319, 360, 434, 466, 623, 680]}, "dispersion_cm-1": {"(ζ, 0, 0)": {"ζ = 0": [0, 0, 0, 70, 70, 74, 142, 153, 158, 214, 220, 220, 221, 229, 234, 347, 415, 416, 483, 691, 720], "ζ = 1/4*": [51, 61, 69, 91, 119, 122, 134, 176, 183, 190, 219, 222, 224, 274, 279, 336, 370, 450, 467, 675, 685], "ζ = 1/2*": [68, 69, 77, 90, 135, 140, 163, 178, 195, 204, 215, 225, 281, 303, 319, 328, 354, 439, 464, 623, 680], "ζ = 3/4*": [59, 62, 70, 76, 109, 136, 139, 153, 158, 178, 220, 226, 228, 262, 334, 350, 378, 428, 493, 671, 685], "ζ = 1": [40, 40, 73, 73, 92, 92, 124, 140, 140, 143, 178, 211, 222, 222, 347, 347, 394, 452, 575, 691, 691]}, "(ζ, ζ, 0)": {"ζ = 0": [0, 0, 0, 70, 70, 74, 142, 153, 158, 214, 220, 220, 221, 229, 234, 347, 415, 416, 483, 691, 720], "ζ = 1/8*": [45, 53, 75, 77, 78, 80, 140, 178, 187, 199, 201, 205, 240, 246, 266, 331, 387, 445, 474, 665, 715], "ζ = 1/4*": [52, 80, 84, 92, 107, 118, 138, 168, 189, 196, 209, 248, 263, 276, 293, 297, 366, 447, 467, 605, 701], "ζ = 3/8*": [-11, 4, 90, 107, 113, 136, 145, 153, 164, 166, 197, 242, 297, 298, 315, 319, 361, 411, 476, 545, 685], "ζ = 1/2": [-97, -36, 93, 99, 103, 121, 140, 150, 153, 165, 198, 234, 296, 304, 336, 339, 359, 395, 479, 520, 677]}, "(0, 0, ζ)": {"ζ = 0": [0, 0, 0, 70, 70, 74, 74, 142, 158, 158, 214, 220, 220, 229, 347, 347, 416, 436, 564, 691, 691], "ζ = 1/4*": [16, 17, 40, 70, 70, 76, 76, 142, 156, 156, 213, 220, 220, 224, 347, 347, 411, 440, 566, 691, 691], "ζ = 1/2*": [29, 30, 71, 71, 77, 81, 82, 141, 150, 151, 210, 212, 221, 221, 347, 347, 403, 447, 570, 691, 691], "ζ = 3/4*": [38, 38, 72, 72, 88, 88, 109, 141, 144, 144, 190, 212, 222, 222, 347, 347, 396, 451, 574, 691, 691], "ζ = 1": [40, 40, 73, 73, 92, 92, 124, 140, 140, 143, 178, 211, 222, 222, 347, 347, 394, 452, 575, 691, 691]}}, "density_of_states": {"bin_width_cm-1": 40, "percent_of_modes": [1, 9, 12, 13, 10, 12, 4, 8, 6, 5, 3, 5, 1, 1, 1, 1, 1, 5], "percent_imaginary": 1.3}, "mean_frequency_cm-1": null, "zero_point_energy_meV_per_atom": null, "vibrational_entropy_J_per_K_mol_atoms": null, "isochoric_heat_capacity_J_per_K_mol_atoms": null}, "measured": ["Measured on La2CuO4 (Cmce): highest zone-centre phonon 684 cm⁻¹ (10 K, infrared reflectance with Kramers-Kronig analysis)."], "ground_state": {"method": "r²SCAN", "program": "our DFT code", "energy_above_hull_meV_per_atom": 29, "magnetic_order": "antiferromagnetic"}, "notes_on_the_results": {"notes": ["There are imaginary modes at 3 of the 8 wavevectors that were calculated. The lowest calculated mode is 97i cm⁻¹ at q = (1/2, 1/2, 0). It has 84% of its kinetic energy on O and 16% on La, and moves the atoms mostly perpendicular to c. O moves furthest. So the crystal would distort at 0 K, unless zero-point motion prevents it. Heat can make such a structure stable, which harmonic phonons can't show.", "The sums over the modes don't count as values, since they need every mode to be real. With every imaginary mode, which is 1.3% of all, taken as a real one of the same size, the sums over the zone give a mean frequency of 257 cm⁻¹, a zero-point energy of 47.9 meV per atom, and at 298 K an entropy of 27.5 and a heat capacity of 21.3 J/(K·mol of atoms).", "The forces are those of its calculated antiferromagnetic order at 0 K.", "The remaining notes are on the crystal's structure and ground state.", "The crystal lies 29 meV per atom above another structure of this formula, one from the Materials Project in space group I4/mmm too but with its atoms arranged differently.", "Without a U, the gap in r²SCAN of a compound with moments on an open d shell can be several times too narrow."]}, "run_times": {"this_property": ["Our DFT code, r²SCAN single point, 51 runs (spin-polarised): from 37 s (14 atoms, 256 k-points) to 5.3 min (28 atoms, 128 k-points) on 16 vCPUs, summing to 66 min.", "Our DFT code, PBEsol+U single point, 5 runs (14 atoms, spin-polarised): from 7 s (36 k-points, light settings) to 19 s (200 k-points) on 4 vCPUs (AMD EPYC), summing to 55 s.", "Our DFT code, PBEsol+U search for the lowest filling of the orbitals, 2 runs (14 atoms, 3×3×3 k-mesh, spin-polarised, light settings): 6 to 9 s each on 4 vCPUs (AMD EPYC).", "Our DFT code, PBEsol+U relaxation (14 atoms, 75 k-points, spin-polarised, 7 steps): 12 s on 16 vCPUs (AMD EPYC).", "Our DFT code, PBEsol+U single point with band energies (14 atoms, 200 k-points, bands at 64 k-points, spin-polarised): 9 s on 16 vCPUs (AMD EPYC).", "Our DFT code, PBEsol+U single point with band energies, 2 runs (14 atoms, 200 k-points, spin-polarised): 22 s (bands at 10 k-points) and 23 s (bands at 19 k-points) on 4 vCPUs (AMD EPYC).", "Our DFT code, PBEsol+U DFPT permittivity and Born charges with their ground state (14 atoms, 96 k-points, 8×8×8 k-mesh for the field's response in a reduced basis, spin-polarised): 3.7 min on 16 vCPUs (AMD EPYC).", "phonopy, phonon spectrum and thermal properties from given force constants (7 atoms): 3 s on 4 vCPUs (Intel Xeon).", "phonopy, phonon density of states from given force constants (7 atoms): 2 s on 4 vCPUs (Intel Xeon).", "phonopy, phonon dispersion from given force constants (7 atoms): 2 s on 4 vCPUs (Intel Xeon).", "Together these used 19 vCPU-hours."]}}